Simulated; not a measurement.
{"formula": "La2WO6", "space_group": "Pmn2_1", "property": "point defect", "of": {"defect": "Yb on La's site", "site": ["La", "2a", 0, 0.0371, 0]}, "method": {"name": "HSE06 supercell at one k-point, with the atoms held where r²SCAN left them after a search in PBEsol, and corrected for its size", "program": "VASP 6.6.1, with our DFT code for the band gap and the permittivities, and pydefect 0.10.1 for the correction", "known_error": "Levels of a 4f shell weren't checked against measurement, but in r²SCAN Eu's lay 1.1 and 2.9 eV nearer the valence band, in two crystals, than an empirical model of spectra puts them."}, "notes": ["Where Yb has a partly filled d or f shell, its levels are less sure, since its structures and spins are r²SCAN's, and a hybrid too can misplace such a shell. Spin–orbit coupling is left out, though it is strong in the f shell of Yb.", "Each charge's spin was chosen in PBEsol, at a k-point that splits degenerate levels, so a higher one may be the true one. Only the nearest neighbours are listed, so longer bonds may be left out.", "The remaining notes are on the crystal's structure and ground state.", "A real form can lie above another if it is made at high pressure or temperature. DFT can also misrank two forms, as r²SCAN puts rutile above anatase, and hcp Co above bcc.", "In a wide-gap oxide of Ti, V, Nb, Ta, Mo or W, the gap in r²SCAN is typically 0 to 15% below the measured edge of absorption, by our tests."], "caution": "Some of these results are doubtful; see the notes after them.", "values": {"host_band_gap_eV": 4.34, "stable_charges": [1, 0, -1], "transition_levels": [{"charges": "+1/0", "above_valence_band_eV": 0.81, "below_conduction_band_eV": 3.53}, {"charges": "0/-1", "above_valence_band_eV": 4.24, "below_conduction_band_eV": 0.1}]}, "structure": {"cell": {"a": 16.578, "b": 8.89, "c": 5.529}, "sites": [["La", "2a", 0, 0.0371, 0], ["La", "2a", 0, 0.7106, 0.4158], ["La", "4b", 0.1598, 0.0059, 0.5065], ["La", "4b", 0.1811, 0.3411, 0.0371], ["W", "2a", 0, 0.2492, 0.5205], ["W", "4b", 0.1682, 0.7299, 0.989], ["O", "2a", 0, 0.0077, 0.5414], ["O", "2a", 0, 0.4482, 0.5373], ["O", "4b", 0.0794, 0.2117, 0.2743], ["O", "4b", 0.0837, 0.2139, 0.7565], ["O", "4b", 0.0957, 0.874, 0.17], ["O", "4b", 0.0996, 0.7709, 0.7283], ["O", "4b", 0.1108, 0.5828, 0.1494], ["O", "4b", 0.2296, 0.572, 0.8593], ["O", "4b", 0.2416, 0.798, 0.231], ["O", "4b", 0.2449, 0.8608, 0.7701]], "relaxed_in": "r²SCAN", "starting_structure": "a measured one from the Crystallography Open Database"}, "ground_state": {"method": "r²SCAN", "program": "our DFT code", "energy_above_hull_meV_per_atom": 7, "magnetic_order": "none"}, "notes_on_the_results": {"notes": ["Charges from +1 to −1 were calculated, in a supercell of 108 atoms whose images lie 10.5 Å apart. There, at one mean-value k-point, away from Γ, VASP relaxed ten defect structures with PBEsol, and then, with r²SCAN, the best at each charge that the defect held. A relaxation stops, often at its first step in the second functional, once it is predicted to gain under 4 meV more in the first or 8 meV in the second, and that gain is counted. One that runs out of steps may have up to 50 meV left. The size correction (after Kumagai and Oba) uses a static permittivity of 18 to 25 by axis. Of three sites it is on the one that is lowest at a charge of −1, by 0.52 and 0.59 eV in PBEsol. Its other charges were started only there, and on another site its levels may differ. Of the four sites that La has, only three were calculated.", "VASP then ran HSE06 on three of the defect's structures and on the perfect cell, with the atoms held. Those are the states that were stable in r²SCAN or might become so, and the hybrid hasn't tested any other charge. The valence-band top is the perfect cell's highest level, moved by r²SCAN's step from its k-point to the true top, and the gap of 4.3 eV is HSE06's by our DFT code. These values leave out spin–orbit coupling, which narrows the ground state's gap by 0.04 eV.", "As the Fermi level rises through the gap, the defect's charge goes from +1 to 0, then −1. (+1/0) lies 0.81 eV above the valence-band top and 3.53 eV below the conduction-band bottom. (0/−1) lies 4.24 eV above the valence-band top and 0.10 eV below the conduction-band bottom.", "Counting from the valence-band top, the study from r²SCAN's energies, in the same gap, has (+1/0) at 0.87 eV; (0/−1) at 3.36 eV.", "At a charge of −1, it has 7 O at 2.29 to 2.74 Å, where La had 7 O at 2.35 to 2.55 Å. At a charge of 0, with one unpaired electron and 99% of the atoms' spin on one Yb, it has 7 O at 2.24 to 2.42 Å, where La had 7 O at 2.35 to 2.55 Å. At a charge of +1, with two unpaired electrons and 82% of the atoms' spin on one Yb and one O, it has 8 O at 2.23 to 2.70 Å, where La had 7 O at 2.35 to 2.55 Å, and lies 0.3 Å off the site.", "At a charge of +1, HSE06 leaves a force of 0.9 eV/Å, net of any in the perfect cell, on an atom, so that state might gain up to some tenths of an eV by relaxing.", "The level (0/−1) lies so near the conduction-band bottom that the charge −1 may not be stable. In the study in r²SCAN, the last hole at a charge of +1 is bound hardly more deeply, if at all, than one that traps itself in the perfect crystal, which gains 0.93 eV with its self-interaction avoided. So it may belong or pass to the host, and that charge may not be stable. In such a compound of W, HSE06's gap may be too wide as well as too narrow, and the levels' depths err with it.", "The remaining notes are on the crystal's structure and ground state.", "The crystal lies 7 meV per atom above another structure of this formula, one from the Materials Project in space group P2_12_12_1."]}, "run_times": {"this_property": ["Our DFT code, r²SCAN single point (54 atoms, 12 k-points): 43 s on 4 vCPUs (AMD EPYC).", "Our DFT code, HSE06 single point with band energies (54 atoms, 8 k-points, bands at 2 k-points): 6.3 min on 32 vCPUs (AMD EPYC).", "Our DFT code, r²SCAN single point with band energies (54 atoms, 30 k-points, bands at 4 k-points): 30 s on 16 vCPUs (AMD EPYC).", "Our DFT code, r²SCAN DFPT Γ-point phonons, permittivity and Born charges with their ground state (54 atoms, 12 k-points, further k-points of its own for the field's response): 8.0 min on 16 vCPUs (AMD EPYC).", "pydefect, finite-size charge corrections, 11 runs: 2 to 3 s each on 4 vCPUs, summing to 24 s.", "Its runs, timed or not, include those on the perfect crystal, and the semilocal search for the defect's structures."]}}